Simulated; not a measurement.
{"formula": "MgCo2Ga", "space_group": "P4/mmm", "property": "magnetic ground state among collinear orders", "method": {"name": "r²SCAN", "program": "dft", "known_error": "On metals of V to Ni other than oxides and halides in our tests, it told rightly whether a magnet has a net moment or is an antiferromagnet in 82 of 96, made strong magnets' net moments 14% too large on average, and gave moments to 13 of 22 that have no magnetic order. Its competing phases and elements may have used any of our builds. Put on one zero, their energies agreed within 0.13 meV per atom in nine of ten, but about one magnetic run in fifty ended in another state."}, "notes": ["The moments are spins alone, and a site's is that within a sphere whose radius is about 0.4 of its atom's shortest bond.", "r²SCAN puts the magnetic metals Cr, Fe and Co too low in energy beside many of their compounds, so one that has been made can seem unstable, most of all where that element is among its competing phases.", "Plain r²SCAN's moments in the antiferromagnetic metals that we tested were about right where the measured ones are large, but 1 to 2 μB too high where those are about 2 μB or less. Plain r²SCAN also gives moments, small or large, to many metals that have no magnetic order."], "caution": "Some of these results are doubtful; see the notes after them.", "values": {"magnetic_order": "antiferromagnetic", "kind_of_order_is_decided_in_this_method": false, "net_moment_μB_per_formula_unit": 0.0, "site_moments_μB": {"Co": [1.35, -1.35]}, "list_of_orders": [{"order": "the ground state's order (spins opposed in all of the Co–Co pairs at 2.88 Å and none at 3.09 Å)", "energy_meV_per_magnetic_atom": -106}, {"order": "spins opposed in half of the Co–Co pairs at 2.88 Å and all at 3.09 Å", "energy_meV_per_magnetic_atom": -69}, {"order": "spins opposed in all of the Co–Co pairs at 2.88 Å and all at 3.09 Å", "energy_meV_per_magnetic_atom": -59}, {"order": "spins opposed in half of the Co–Co pairs at 2.88 Å and none at 3.09 Å", "energy_meV_per_magnetic_atom": -44}, {"order": "parallel spins", "energy_meV_per_magnetic_atom": 0}]}, "structure": {"cell": {"a": 4.076, "c": 3.089}, "sites": [["Mg", "1a", 0, 0, 0], ["Co", "2e", 0, 0.5, 0.5], ["Ga", "1c", 0.5, 0.5, 0]], "relaxed_in": "r²SCAN", "starting_structure": "a calculated one from the Alexandria database"}, "ground_state": {"method": "r²SCAN", "program": "dft", "energy_above_hull_meV_per_atom": 165}, "notes_on_the_results": {"notes": ["By their coarse meshes of k-points, the list's energies can be several meV off.", "Another structure of this formula, one built by analogy with a form of MgNi₂Ga, in space group Fm-3m, lies 13 meV per atom below the crystal.", "The magnetic order is undecided, since a last start reached a state below the one that is given, and no other orders were tried there. Spins are opposed in all of the Co–Co pairs at 2.88 Å and in none at 3.09 Å. The spins form alternating (100) layers, 2.0 Å apart.", "This is the lowest state, but for one that is told of below, found from 15 collinear starts. The list's distances and energies, per Co, are from rougher runs with fewer k-points, on one structure close to the final one. With the two compared states relaxed and with the full k-points, this state lies 59 meV per Co below the state without moments. The list leaves out further states, from −31 up.", "Relaxed from the opposed order's symmetrised structure and larger moments, the crystal reaches a state with parallel spins that lies 13.5 meV per Co below the state that is given."]}}